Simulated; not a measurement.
{"formula": "H2SO4", "space_group": "C2/c", "property": "relaxed structure and formation energy", "method": {"name": "r²SCAN+rVV10", "program": "dft", "known_error": "On molecular and organic crystals with hydrogen in our tests, none with a Hubbard U, it put 14 formation energies 0.1 eV per atom below their measured enthalpies, and made volumes 5% too small, on average. Its competing phases and elements may have used any of our builds. Put on one zero, their energies agreed within 0.13 meV per atom in nine of ten, but about one magnetic run in fifty ended in another state."}, "notes": ["A learned potential took the relaxation's first steps, and DFT finished it. No distortion of lower symmetry was looked for, except any that an order of spins or orbitals brings, so the crystal may be unstable against one.", "The hull is built from a list of measured and predicted phases of these elements, in the same method. Most of those were relaxed by a learned potential and then loosely by DFT, which in a few left the potential's cell as it was.", "The formation energy leaves out zero-point energy, which matters with so much hydrogen.", "The cohesive energy is relative to free atoms, and not to free molecules.", "A label such as O1 counts that element's sites, in the structure's order.", "In a crystal of molecules, the gap in r²SCAN+rVV10 was typically 35 to 45% narrower than by G₀W₀ in our tests."], "structure": {"cell": {"a": 8.152, "b": 4.539, "c": 8.455, "beta": 111.9}, "sites": [["H", "8f", 0.1262, 0.1499, 0.132], ["S", "4e", 0, 0.4355, 0.25], ["O", "8f", 0.0049, 0.2284, 0.1066], ["O", "8f", 0.1611, 0.4011, 0.8209]], "relaxed_in": "r²SCAN+rVV10", "before_relaxation": {"source": "a calculated one from the Materials Project", "space_group": "C2/c", "cell": {"a": 8.103, "b": 4.645, "c": 8.532, "beta": 111.76}, "sites": [["H", "8f", 0.1329, 0.1515, 0.1351], ["S", "4e", 0, 0.4277, 0.25], ["O", "8f", 0.0101, 0.2274, 0.1103], ["O", "8f", 0.1605, 0.4124, 0.8236]]}}, "values": {"formation_energy_eV_per_atom": -1.23, "energy_above_hull_meV_per_atom": 0, "cohesive_energy_eV_per_atom": 3.97, "band_gap_eV": 7.03, "gap_is_direct": false, "least_direct_gap_eV": 7.32, "density_g_per_cm3": 2.24, "volume_Å3_per_atom": 10.37, "magnetic_order": "none", "dimensions_of_bonding": 0, "is_polar": false, "nearest_neighbours_Å": {"H–O": 1.0, "S–O": 1.43}, "neighbours": {"H": "1 O at 1.00 Å, facing 1 O at 1.64 Å (O–H···O 167°)", "S": "4 O (2 at 1.43 and 2 at 1.55 Å)", "O1": "1 H at 1.00 Å and 1 S at 1.55 Å", "O2": "1 S at 1.43 Å"}, "lowest_mixture_of_other_formulas": [{"formula": "(H3O)HSO4", "space_group": "P2_1/c", "share_of_atoms": 0.714, "formation_energy_eV_per_atom": -1.214, "structure_is_from": "the Materials Project"}, {"formula": "SO3", "space_group": "P2_1/c", "share_of_atoms": 0.286, "formation_energy_eV_per_atom": -1.164, "structure_is_from": "the Materials Project"}], "energy_above_that_mixture_meV_per_atom": -31}, "measured": ["Measured at 113 K: a = 8.181 Å, b = 4.696 Å, c = 8.563 Å and β = 111.39° (Kemnitz et al., Acta Crystallographica C, 1996; COD 2005680). The relaxed volume is 5.2% smaller. In the measured cell, the relaxed fractional coordinates put every atom but H within 0.09 Å of its measured place, and every H within 0.32 Å. A measured place of H is often rough, above all where it was found with X-rays, which hardly see H and put it too near the atom that it is bonded to.", "Measured on H2SO4 (phase not stated): formation enthalpy -193.1 kcal/mol, or -1.196 eV/atom (from rhombic sulfur and gaseous elements).", "Measured on H2SO4 (phase not stated): formation enthalpy -193.1 kcal/mol (from rhombic sulfur and gaseous elements).", "Measured: volume 11.15 Å³/atom (diffraction)."], "notes_on_the_results": {"notes": ["The strongest bonds, judged by their lengths, form separate H₂SO₄ groups, and the shortest contact between those is H–O at 1.64 Å. Between atoms other than H it is O–O at 2.63 Å.", "The formation energy is relative to H₂ molecules, orthorhombic S₈ and O₂ molecules.", "Another structure of this formula, one from the Materials Project in space group P2_1/c, lies 3 meV per atom below the crystal, which counts as a tie, and its volume is about 5% smaller.", "The relaxed crystal is itself among the listed phases, one from the Materials Project, and the Materials Project or the COD lists a sample in its space group.", "No moments survive from a start with parallel spins.", "The band gap is indirect, from the zone-boundary point k = (1, 0, 0) to Γ. The least direct gap lies at Γ. Here k is in the reciprocal axes of the conventional cell."]}, "run_times": {"relaxation_and_ground_state": ["r²SCAN+rVV10 single point (14 atoms, 64 k-points, spin-polarised): 10 s on 4 vCPUs (Intel Xeon).", "r²SCAN+rVV10 relaxation, 2 runs (14 atoms): 7 s (256 k-points, 2 steps) and 11 s (64 k-points, 13 steps) on 16 vCPUs (AMD EPYC).", "r²SCAN+rVV10 single point with band energies (14 atoms, 64 k-points, bands at 149 k-points): 8 s on 16 vCPUs (AMD EPYC).", "r²SCAN+rVV10 single point with band energies, 2 runs (14 atoms, 64 k-points): 6 s (bands at 15 k-points) and 7 s (bands at 18 k-points) on 4 vCPUs (Intel Xeon).", "Together these used 8.5 vCPU-minutes."]}}